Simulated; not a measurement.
{"formula": "Mg4AgSn", "space_group": "C2/c", "property": "Bader charges", "method": {"name": "r²SCAN, with Bader's analysis of the density", "program": "our DFT code", "known_error": "In our tests on over 100 crystals, our DFT code's and VASP's mean charges of an element differed by 0.01 e in the median, and by about 0.3 e at most, in perchlorates, where our DFT code's match a calculation with all the electrons."}, "notes": ["A Bader charge is not an oxidation state: in a salt it's usually smaller, and in an alloy it also counts how the atoms share the space.", "Our own script averages the atoms' charges, and gives any maximum of the density on a bond between two like atoms of a non-metal or metalloid to those atoms.", "Electrons between the atoms, as in an electride, count as an atom's unless the density has a maximum there.", "The values leave out spin–orbit coupling."], "values": {"mean_charges_e": {"Mg": 1.36, "Ag": -2.52, "Sn": -2.9}, "mean_basin_volumes_Å3": {"Mg": 9.5, "Ag": 39.9, "Sn": 54.9}}, "structure": {"cell": {"a": 8.093, "b": 12.541, "c": 5.56, "beta": 109.87}, "sites": [["Mg", "8f", 0.1066, 0.1813, 0.0576], ["Mg", "8f", 0.2045, 0.4115, 0.3577], ["Ag", "4e", 0, 0.0016, 0.25], ["Sn", "4e", 0, 0.6234, 0.25]], "relaxed_in": "r²SCAN", "starting_structure": "a calculated one from the Alexandria database"}, "ground_state": {"method": "r²SCAN", "program": "our DFT code", "energy_above_hull_meV_per_atom": 93, "magnetic_order": "none"}, "run_times": {"this_property": ["Our DFT code, r²SCAN single point with Bader charges (12 atoms, 360 k-points): 19 s on 16 vCPUs (AMD EPYC)."]}}